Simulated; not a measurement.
{"formula": "Ba2CmMoO6", "space_group": "P-1", "property": "band gap", "method": {"name": "HSE06, without phonons or spin–orbit coupling", "program": "dft", "known_error": "We have no test on such magnets, and in our tests on four magnetic dioxides of actinides HSE06 missed the measured gap by 0.3 eV on average."}, "notes": ["Whether the gap is direct is judged in the zone of the magnetic cell, which is twice as large as the crystal's primitive cell and folds its bands.", "An atomic sphere holds only a third to three quarters of a 4d or 5d ion's spin.", "The remaining notes are on the crystal's structure and ground state.", "Nearly all the compounds of Cm from which the hull is built are copies of like elements' compounds, so a missing competing phase is likelier than usual.", "The gap in r²SCAN+U may be too narrow, but a U on Mo or W can also open a gap in a crystal that is really a metal.", "r²SCAN+U can choose the wrong magnetic order, or give one to a crystal that really has none.", "With a U, an order of the d orbitals can distort a crystal far more than it really does."], "caution": "Some of these results are doubtful; see the notes after them.", "values": {"band_gap_eV": 1.17, "gap_type": "direct", "least_direct_gap_eV": 1.17, "band_gap_with_spin_orbit_eV": null, "sizes_of_the_largest_moments_within_atomic_spheres_μB": {"Cm": 6.33, "Mo": 0.5}}, "structure": {"cell": {"a": 5.973, "b": 5.991, "c": 6.013, "alpha": 119.08, "beta": 119.24, "gamma": 91.11}, "sites": [["Ba", "2i", 0.2484, 0.7448, 0.4954], ["Cm", "1a", 0, 0, 0], ["Mo", "1e", 0.5, 0.5, 0], ["O", "2i", 0.2293, 0.6964, 0.0035], ["O", "2i", 0.2756, 0.2827, 0.532], ["O", "2i", 0.3014, 0.2261, 0.9771]], "relaxed_in": "r²SCAN+U (U = 2.7 eV on Mo)", "starting_structure": "a calculated one, made by putting other elements into a structure from the Materials Project or the Crystallography Open Database, with its cell estimated from like compounds, by learned potentials and a fit to DFT's volumes"}, "ground_state": {"method": "r²SCAN+U", "program": "dft", "energy_above_hull_meV_per_atom": 0, "band_gap_eV": 0.88, "band_gap_with_spin_orbit_eV": 0.86, "magnetic_order": "antiferromagnetic"}, "notes_on_the_results": {"notes": ["HSE06 can hold up moments and open a false gap in a compound of a 4d or 5d metal that is really a metal, as many ruthenates and molybdates are.", "HSE06 with spin–orbit coupling isn't set up here for magnets. The change that the coupling makes in r²SCAN+U would leave a gap of 1.16 eV, but what it does to this partly filled shell there needn't hold in HSE06.", "The remaining notes are on the crystal's structure and ground state.", "The crystal's relaxation began in space group I4/m with 10 atoms in the primitive cell, and didn't keep that symmetry."]}, "run_times": {"this_property": ["HSE06 single point with band energies, 2 runs (20 atoms, 24 k-points, bands at 3 k-points, spin-polarised): 4.8 to 6.3 min each on 16 vCPUs.", "PBEsol+U single point, 2 runs (20 atoms, 8 k-points, spin-polarised): 14 to 22 s each on 4 vCPUs.", "PBEsol+U search for the lowest filling of the orbitals (20 atoms, 8 k-points, spin-polarised, light settings): 3.0 min on 4 vCPUs (Intel Xeon 6975P-C).", "Together these used 3.2 vCPU-hours."]}}